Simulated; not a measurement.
{"formula": "La2MgO4", "space_group": "I4/mmm", "property": "band gap", "method": {"name": "HSE06, without phonons or spin–orbit coupling, but for the values that name the coupling", "program": "dft", "known_error": "In our tests on 150 semiconductors to which it gave 1 to 4 eV, HSE06 missed the measured gap by 0.3 eV on average, and was up to about 1 eV too narrow in ionic ones."}, "notes": ["HSE06's band edges were sought on its k-mesh, at points where the ground state's bands lie at or near their edges, and where its own levels pointed to a narrower gap. So a place that symmetry doesn't fix is usually taken from those bands, and is only rough.", "Coordinates of k are in the reciprocal axes of the conventional cell."], "caution": "The crystal's structure or ground state is in some doubt; see the notes after the results.", "values": {"band_gap_eV": 3.82, "gap_type": "indirect", "valence_top_at": "near k = (0.11, 0.06, 0)", "conduction_bottom_at": "zone-boundary point k = (0, 0, 1)", "least_direct_gap_eV": 3.97, "least_direct_gap_at": "zone-boundary point k = (0, 0, 1)", "band_gap_with_spin_orbit_eV": 3.81}, "structure": {"cell": {"a": 3.892, "c": 12.539}, "sites": [["La", "4e", 0, 0, 0.363], ["Mg", "2a", 0, 0, 0], ["O", "4c", 0, 0.5, 0], ["O", "4e", 0, 0, 0.1773]], "relaxed_in": "r²SCAN", "starting_structure": "a calculated one from the Alexandria database"}, "ground_state": {"method": "r²SCAN", "program": "dft", "energy_above_hull_meV_per_atom": 42, "band_gap_eV": 2.87, "magnetic_order": "none"}, "notes_on_the_results": {"notes": ["The gap with spin–orbit coupling is HSE06's, less the 0.01 eV that the coupling takes from the gap in r²SCAN on this structure.", "The remaining notes are on the crystal's structure and ground state.", "Another structure of this formula, one from the Materials Project in space group Cmce, lies 7 meV per atom below the crystal."]}, "run_times": {"this_property": ["HSE06 single point with band energies (7 atoms, 147 k-points, bands at 5 k-points): 12 s on 16 vCPUs (AMD EPYC).", "r²SCAN+SOC single point with band energies (7 atoms, 100 k-points, with a search for the band edges over many further k-points): 9 s on 16 vCPUs (AMD EPYC).", "Together these used 5.6 vCPU-minutes.", "Of these, the runs added for a study of the band edges with spin–orbit coupling (methods run: r²SCAN+SOC) used 2.4 vCPU-minutes.", "A calculation may also rest on runs that weren't added for it."]}}